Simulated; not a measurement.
{"formula": "Sr2NiTeO6", "space_group": "I4/m", "property": "band gap", "method": {"name": "HSE06, without phonons or spin–orbit coupling, but for the values that name the coupling", "program": "dft", "known_error": "In our tests on 44 magnetic insulators of 3d metals, HSE06 missed the measured gap, mostly an edge of absorption, by 0.7 eV on average, and was usually too wide."}, "notes": ["Whether the gap is direct is judged in the zone of the magnetic cell, which is twice as large as the crystal's primitive cell and folds its bands.", "Excitations within a partly filled d shell can absorb light far below this gap.", "That is with the moments along c, and is only an estimate, since a magnet's band edges may be other states in the two methods.", "The remaining notes are on the crystal's structure and ground state.", "r²SCAN+U can choose the wrong magnetic order, or give one to a crystal that really has none."], "structure": {"cell": {"a": 5.559, "c": 8.035}, "sites": [["Sr", "4d", 0, 0.5, 0.25], ["Ni", "2a", 0, 0, 0], ["Te", "2b", 0, 0, 0.5], ["O", "4e", 0, 0, 0.2603], ["O", "8h", 0.2179, 0.3005, 0]], "relaxed_in": "r²SCAN+U (U = 2.4 eV on Ni)", "starting_structure": "a calculated one from the Materials Project"}, "values": {"band_gap_eV": 3.8, "gap_type": "direct", "least_direct_gap_eV": 3.8, "band_gap_with_spin_orbit_eV": 3.8, "sizes_of_the_largest_moments_within_atomic_spheres_μB": {"Ni": 1.73}}, "measured": ["Measured on Sr2NiTeO6 (C2/m): band gap 3.97 eV (powder, diffuse reflectance).", "Measured on Sr2NiTeO6 (C2/m): band gap 3.71 eV (powder, 298 K, diffuse reflectance).", "Measured on Sr2NiTeO6 (C2/m): optical gap 3.97 eV (at room temperature, by diffuse reflectance, on a powder).", "Measured on Sr2NiTeO6 (C2/m): optical gap 3.71 eV (from a Tauc plot for direct transitions, at 298 K, by diffuse reflectance, on a powder)."], "ground_state": {"method": "r²SCAN+U", "program": "dft", "energy_above_hull_meV_per_atom": 0, "band_gap_eV": 2.96, "band_gap_with_spin_orbit_eV": 2.96, "magnetic_order": "antiferromagnetic"}, "notes_on_the_results": {"notes": ["Spin–orbit coupling doesn't change the gap in r²SCAN+U on this structure, and so is taken not to change HSE06's."]}, "run_times": {"this_property": ["HSE06 single point with band energies (20 atoms, 32 k-points, bands at 1 k-point, spin-polarised): 37 s on 16 vCPUs (AMD EPYC)."]}}